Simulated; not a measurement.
{"formula": "SnWF5", "space_group": "C2/c", "property": "phonon spectrum", "method": {"name": "harmonic phonons by finite displacements in r²SCAN+U", "program": "Our DFT code for the forces and phonopy 4.13 for the interpolation, with our own scripts for the force constants and sums", "known_error": "In our tests of r²SCAN, 11 of 136 crystals with a measured structure had an imaginary mode, and in 7 crystals whose lowest mode was at 20i to 73i cm⁻¹, VASP's lay within 9 cm⁻¹ of it."}, "notes": ["The force constants are from frozen waves at 6 distinct wavevectors, on a superlattice that is at least 10 Å across.", "The LO–TO splitting is from Born charges and ε∞ found by perturbation theory in our DFT code with PBEsol+U, on the crystal as relaxed in PBEsol+U, with a U of 6.2 eV on W, so the longitudinal modes and the highest frequency are less sure than the rest.", "The zone's boundary is listed only where a wave doubles the cell.", "The dispersion's lines are in the reciprocal axes of the conventional cell, and run from Γ up to the wave that doubles the primitive cell. A point with * is interpolated, which is least sure for the lowest branches, and can make a real mode imaginary. At ζ = 0 the longitudinal modes have their shift for that direction.", "A negative frequency is an imaginary one.", "Wavevectors q are in the reciprocal axes of the conventional cell.", "The values leave out spin–orbit coupling.", "The remaining notes are on the crystal's structure and ground state.", "The gap in r²SCAN+U may be too narrow, but a U on Mo or W can also open a gap in a crystal that is really a metal.", "The magnetic orders were compared without spin–orbit coupling, which is strong on W, and can change which is lowest.", "r²SCAN+U can choose the wrong magnetic order, or give one to a crystal that really has none."], "caution": "Some of these results are doubtful; see the notes after them.", "values": {"has_imaginary_modes": true, "most_imaginary_frequency_cm-1": -76, "most_imaginary_at": "Γ", "highest_frequency_cm-1": 575, "optical_frequencies_at_gamma_cm-1": [-76, 34, 62, 84, 90, 90, 102, 106, 111, 124, 131, 142, 149, 154, 169, 176, 180, 183, 206, 219, 220, 237, 243, 258, 270, 270, 280, 295, 322, 383, 403, 408, 424, 433, 440, 456, 456, 511, 575], "frequencies_at_zone_boundary_cm-1": {"q = (1, 0, 0)": [-50, -8, 44, 51, 52, 61, 69, 89, 98, 100, 104, 106, 108, 126, 130, 138, 150, 162, 171, 180, 195, 198, 204, 227, 232, 247, 247, 268, 277, 291, 310, 340, 392, 402, 414, 416, 428, 456, 464, 490, 510, 570], "q = (0, 0, 1/2)": [32, 32, 39, 39, 54, 54, 82, 82, 91, 91, 110, 110, 124, 124, 151, 151, 167, 167, 177, 177, 199, 199, 222, 222, 258, 258, 263, 263, 288, 288, 294, 294, 396, 396, 421, 421, 436, 436, 479, 479, 565, 565], "q = (1/2, 1/2, 1/2)": [33, 45, 55, 58, 61, 72, 85, 85, 92, 101, 107, 108, 128, 130, 136, 139, 152, 162, 166, 175, 182, 199, 210, 223, 232, 251, 262, 266, 286, 290, 294, 307, 391, 401, 413, 422, 436, 458, 478, 480, 552, 555], "q = (1/2, 1/2, 0)": [36, 49, 50, 51, 59, 71, 73, 78, 83, 87, 97, 104, 119, 127, 130, 143, 155, 164, 176, 176, 197, 203, 211, 227, 233, 246, 259, 263, 281, 286, 307, 321, 383, 394, 403, 431, 440, 456, 465, 505, 524, 572], "q = (1, 0, 1/2)": [51, 51, 58, 58, 66, 66, 77, 77, 96, 96, 103, 103, 114, 114, 142, 142, 152, 152, 163, 163, 188, 188, 219, 219, 245, 245, 266, 266, 282, 282, 318, 318, 400, 400, 407, 407, 462, 462, 466, 466, 547, 547]}, "dispersion_cm-1": {"(ζ, 0, 0)": {"ζ = 0": [-76, 0, 0, 0, 34, 62, 84, 90, 90, 102, 106, 124, 127, 131, 142, 149, 154, 169, 179, 180, 198, 208, 219, 220, 237, 243, 258, 270, 280, 287, 295, 322, 392, 408, 424, 433, 440, 456, 456, 496, 511, 575], "ζ = 1/2*": [31, 38, 44, 49, 59, 68, 76, 79, 85, 88, 105, 107, 115, 135, 138, 147, 155, 161, 165, 180, 199, 205, 209, 222, 235, 245, 260, 262, 271, 291, 305, 330, 390, 392, 417, 424, 444, 457, 471, 498, 510, 572], "ζ = 1": [-50, -8, 44, 51, 52, 61, 69, 89, 98, 100, 104, 106, 108, 126, 130, 138, 150, 162, 171, 180, 195, 198, 204, 227, 232, 247, 247, 268, 277, 291, 310, 340, 392, 402, 414, 416, 428, 456, 464, 490, 510, 570]}, "(0, ζ, 0)": {"ζ = 0": [-76, 0, 0, 0, 34, 62, 84, 90, 90, 102, 106, 111, 131, 137, 142, 149, 154, 169, 176, 183, 187, 206, 219, 225, 237, 243, 258, 270, 271, 280, 296, 336, 383, 403, 415, 424, 433, 456, 456, 511, 532, 575], "ζ = 1/2*": [-66, 21, 32, 42, 44, 65, 86, 88, 93, 97, 104, 114, 117, 124, 128, 140, 154, 169, 171, 179, 186, 203, 220, 228, 230, 248, 249, 271, 282, 285, 311, 321, 388, 402, 408, 419, 425, 452, 460, 508, 530, 573], "ζ = 1": [-50, -8, 44, 51, 52, 61, 69, 89, 98, 100, 104, 106, 108, 126, 130, 138, 150, 162, 171, 180, 195, 198, 204, 227, 232, 247, 247, 268, 277, 291, 310, 340, 392, 402, 414, 416, 428, 456, 464, 490, 510, 570]}, "(0, 0, ζ)": {"ζ = 0": [-76, 0, 0, 0, 61, 62, 84, 90, 90, 102, 108, 117, 124, 131, 142, 149, 160, 169, 179, 181, 205, 219, 220, 237, 243, 243, 258, 270, 272, 280, 295, 322, 386, 408, 413, 424, 433, 440, 456, 511, 535, 575], "ζ = 1/4*": [-54, 17, 18, 40, 53, 58, 74, 90, 92, 104, 114, 118, 122, 126, 135, 154, 159, 173, 178, 180, 198, 213, 219, 229, 247, 260, 260, 267, 274, 283, 293, 314, 389, 404, 415, 424, 434, 439, 462, 499, 548, 574], "ζ = 1/2": [32, 32, 39, 39, 54, 54, 82, 82, 91, 91, 110, 110, 124, 124, 151, 151, 167, 167, 177, 177, 199, 199, 222, 222, 258, 258, 263, 263, 288, 288, 294, 294, 396, 396, 421, 421, 436, 436, 479, 479, 565, 565]}}, "density_of_states": {"bin_width_cm-1": 40, "percent_of_modes": [4, 12, 13, 11, 10, 8, 9, 7, 1, 4, 8, 5, 3, 2, 2], "percent_imaginary": 0.7}, "mean_frequency_cm-1": null, "zero_point_energy_meV_per_atom": null, "vibrational_entropy_J_per_K_mol_atoms": null, "isochoric_heat_capacity_J_per_K_mol_atoms": null}, "structure": {"cell": {"a": 7.328, "b": 7.506, "c": 7.778, "beta": 97.89}, "sites": [["Sn", "4e", 0, 0.4608, 0.25], ["W", "4a", 0, 0, 0], ["F", "4e", 0, 0.8979, 0.25], ["F", "8f", 0.1036, 0.2346, 0.1218], ["F", "8f", 0.2745, 0.0698, 0.5091]], "relaxed_in": "r²SCAN+U (U = 3 eV on W)", "starting_structure": "a calculated one from the Alexandria database"}, "ground_state": {"method": "r²SCAN+U", "program": "our DFT code", "energy_above_hull_meV_per_atom": 25, "magnetic_order": "antiferromagnetic"}, "notes_on_the_results": {"notes": ["There are imaginary modes at 2 of the 6 wavevectors that were calculated. The lowest calculated mode is 76i cm⁻¹ at Γ. It has 95% of its kinetic energy on F, and moves the atoms mostly along c. F moves furthest. So the crystal would distort at 0 K, unless zero-point motion prevents it. Heat can make such a structure stable, which harmonic phonons can't show.", "The optical frequencies at Γ are without the shift of the longitudinal modes, which takes none above the highest.", "The sums over the modes don't count as values, since they need every mode to be real. With every imaginary mode, which is 0.7% of all, taken as a real one of the same size, the sums over the zone give a mean frequency of 230 cm⁻¹, a zero-point energy of 42.7 meV per atom, and at 298 K an entropy of 30.5 and a heat capacity of 21.9 J/(K·mol of atoms). The lowest gap in the spectrum runs from 340 to 383 cm⁻¹.", "The forces are those of its calculated antiferromagnetic order at 0 K.", "The remaining notes are on the crystal's structure and ground state.", "The crystal's relaxation moved far from the starting structure.", "The lowest calculated mixture of competing phases rests on the fitted energy of W, with which that metal's compounds are usually off by 0.1 eV for each of its atoms, and seldom by over 0.3. Alloys and other metal-rich compounds of W are left out in r²SCAN+U, and one of them might lower the mixture."]}, "run_times": {"this_property": ["Our DFT code, r²SCAN+U single point, 108 runs (spin-polarised): from 21 s (28 atoms, 48 k-points) to 68 s (56 atoms, 24 k-points) on 16 vCPUs (AMD EPYC), summing to 70 min.", "Our DFT code, PBEsol+U single point (28 atoms, 24 k-points, spin-polarised): 23 s on 4 vCPUs (AMD EPYC).", "Our DFT code, PBEsol+U single point (28 atoms, 90 k-points, spin-polarised): 16 s on 16 vCPUs (AMD EPYC).", "Our DFT code, PBEsol+U relaxation (28 atoms, 24 k-points, spin-polarised, 7 steps): 15 s on 16 vCPUs (AMD EPYC).", "Our DFT code, PBEsol+U single point with band energies, 3 runs (28 atoms, 90 k-points, spin-polarised): from 19 s (bands at 11 k-points) to 32 s (bands at 82 k-points) on 16 vCPUs (AMD EPYC), summing to 78 s.", "Our DFT code, PBEsol+U DFPT permittivity and Born charges with their ground state (28 atoms, 24 k-points, further k-points of its own for the field's response, spin-polarised): 47 s on 16 vCPUs (AMD EPYC).", "phonopy, phonon spectrum and thermal properties from given force constants (14 atoms): 6 s on 4 vCPUs (AMD EPYC).", "phonopy, phonon density of states from given force constants (14 atoms): 3 s on 4 vCPUs (AMD EPYC).", "phonopy, phonon dispersion from given force constants (14 atoms): 2 s on 4 vCPUs (AMD EPYC).", "Together these used 19 vCPU-hours."]}}